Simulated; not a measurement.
{"formula": "CuTaF6", "space_group": "C2/m", "property": "band gap", "method": {"name": "HSE06, without phonons or spin–orbit coupling, but for the values that name the coupling", "program": "dft", "known_error": "In our tests on nine compounds of Cu with an early transition metal, HSE06 was usually too wide, by 0.3 eV on average, and in two such oxides of Ag it was within 0.25."}, "notes": ["The change that spin–orbit coupling makes to the gap is from HSE06 made self-consistent with it.", "Coordinates of k are in the reciprocal axes of the conventional cell."], "caution": "The crystal's structure or ground state is in some doubt; see the notes after the results.", "structure": {"cell": {"a": 5.385, "b": 8.102, "c": 4.938, "beta": 94.22}, "sites": [["Cu", "2a", 0, 0, 0], ["Ta", "2d", 0, 0.5, 0.5], ["F", "4i", 0.2083, 0, 0.7049], ["F", "8j", 0.1509, 0.338, 0.7366]], "relaxed_in": "r²SCAN+rVV10", "starting_structure": "a calculated one from the Alexandria database"}, "values": {"band_gap_eV": 3.31, "gap_type": "indirect, but nearly direct", "valence_top_at": "zone-boundary point k = (0, 1, 0.5)", "conduction_bottom_at": "zone-boundary point k = (0.5, 0.5, 0)", "least_direct_gap_eV": 3.33, "least_direct_gap_at": "zone-boundary point k = (0.5, 0.5, 0)", "band_gap_with_spin_orbit_eV": 3.21, "least_direct_gap_with_spin_orbit_eV": 3.24}, "ground_state": {"method": "r²SCAN+rVV10", "program": "dft", "energy_above_hull_meV_per_atom": 91, "band_gap_eV": 1.78, "band_gap_with_spin_orbit_eV": 1.67, "magnetic_order": "none"}, "notes_on_the_results": {"notes": ["The remaining notes are on the crystal's structure and ground state.", "Another structure of this formula, one built by analogy with a form of AgTaF₆, in space group P4_2/mcm, lies 11 meV per atom below the crystal."]}, "run_times": {"this_property": ["HSE06 single point with band energies, 2 runs (8 atoms): 8 s (32 k-points, bands at 1 k-point) and 14 s (84 k-points, bands at 6 k-points) on 16 vCPUs (AMD EPYC).", "HSE06+SOC single point with band energies (8 atoms, 32 k-points, bands at 1 k-point): 21 s on 16 vCPUs (AMD EPYC).", "Together these used 11 vCPU-minutes."]}}